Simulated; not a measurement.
{"subject": "A step of wet etching: the Si–As bond of Si(OH)₃–AsH₂, attacked in water by OH⁻, with 3 further water molecules", "context": "The cluster is a free molecule that stands for one site of arsenic-doped silicon, with no lattice to hold it. The etchant is met in TMAH, KOH and ammonia baths. Clusters and etchants are crossed systematically, so this needn't be a workable etch, and one step's rate isn't a film's etch rate.", "cluster_smiles": "O[Si:1](O)(O)[AsH2:2]", "etchant_smiles": "[OH-:3]", "numbered_atoms": "1 is the centre, 2 leaves it, and 3 or an atom like it attacks. Protons on N, O, S and halogens are free to move, so the names are of the starting forms.", "total_charge": -1, "method": {"search": "A learned potential (OrbMol-v2), with a correction for the solvent that we fitted to DFT, searched at random for the complexes, intermediates and saddles, with protons passing directly or by way of the other molecules. It kept only paths on which the named etchant breaks the named bond, though a water may bind the centre too, and which leave the cluster's other bonds whole. So an attack by another of the molecules, on another bond or on a capping group may be faster. Most of that search ran on a quicker network that we taught to copy the potential, which then refined the lowest. All structures are closed shells, so no path by way of radicals, or of the solid's own electrons and holes, was searched.", "structures_and_vibrations": "B3LYP-D4 in PySCF, in a C-PCM continuum of water with SMD's radii (but at least 2 Å for metals), then converged the lowest candidates, followed each saddle downhill to both its ends by relaxations in short steps, and gave the vibrations, by differences of its forces. Its basis is def2-SVP on H to F, and def2-TZVP on heavier atoms without the main groups' f functions, with diffuse functions on N, chalcogens and halogens. Every structure, vibration and energy here is from DFT or beyond. ", "energies": "Final energies are single points by PySCF, in the def2-TZVPD basis with density fitting, in SMD's continuum of water at 25 °C, with SMD18's radii for Br and I and at least 2 Å for each metal. Elements past Kr have def2's scalar-relativistic core potentials, and there is no other relativity, no spin–orbit coupling and no counterpoise correction. The second continuum is C-PCM, with 1.2 times the van der Waals radii (1.32 Å for H, and at least 2.4 Å for metals) and no surface tensions. The values in a vacuum are on the same structures. There most ions with two or more negative charges don't bind their last electrons, which only the basis holds in. CCSD(T) is a composite estimate of its basis limit in a vacuum, with ωB97M-V's solvation energy added: Hartree–Fock in quadruple zeta, MP2's correlation extrapolated from triple and quadruple zeta (both by PySCF), and Psi4's DLPNO-CCSD(T) less its local MP2 in triple zeta, with its normal cut-offs, but for a tight one on pairs and looser ones on triples. The bases are jun-cc-pV(n+d)Z for H, B to F and Al to Cl, cc-pwCVnZ for the d block, and aug-cc-pwCVnZ less its highest diffuse shell for the heavier p block, with core potentials from Cu on. The d block's outer cores and the heavier p block's d shells are correlated, and other cores are frozen. On 14 small reactions of ours, the local approximation was 0.014 eV (0.6% of their mean size) from canonical CCSD(T) on average, and at most 0.04 eV (3%), and bound every complex a little too weakly.", "charges_and_bond_orders": "Charges, Wiberg's bond orders (both in intrinsic atomic orbitals) and frontier levels are ωB97M-V's in SMD. Atoms are numbered by their lines in that point's own structure, and angles are in degrees.", "free_energies": "A free energy adds to each method's energy the zero-point and thermal terms of a rigid rotor and harmonic oscillator, with Grimme's free-rotor entropy for soft modes, at 1 mol/L. Each state is the lowest arrangement that was found for it, with no symmetry number or entropy of conformers, so values are for one bond. Changes of conformer and of hydrogen bonds, the moves of protons away from an intermediate's centre or within the reactants' and products' complexes, and a metal's uptake of water are all taken to be fast.", "barriers_and_rates": "The barrier is the largest rise in free energy along the path, from the separate reactants, their complex, or any intermediate that is reached before that rise's top. B3LYP-D4, with estimated thermal terms, judges which minima off the path are so reached. But where such a minimum seemed deep enough to raise the barrier, and its way in lay within about 30 kJ/mol of that top, ωB97M-V at 25 °C settles it for all methods. Every method's barrier is along the path that is lowest by ωB97M-V, which needn't be its own lowest. Rates are Eyring's, with no tunnelling or recrossing. The continuum is that of pure water at 25 °C at every temperature, which is a rough stand-in for a hot or concentrated bath, and its own entropy is counted in the energy. Bringing molecules together costs a gas's entropy here, so a barrier from the separate reactants probably grows too fast with temperature, by roughly 15 kJ/mol in 100 K, and these rates give no reliable activation energy."}, "known_errors": "These calculations missed their check against measurements, in every method. On 31 measured rates of molecules in water, ωB97M-V's barriers are 13 kJ/mol (17%) off on average, which is over a hundredfold in rate. It orders 49 of 53 clearly different pairs of molecules' rates rightly, but its differences are about as far off as the measured ones are large. Against 19 etch rates of Si, Ge and their compounds, each taken as one site's barrier, it's 27 kJ/mol (30%) off, and orders only 16 of 21 clear pairs rightly, so it doesn't predict selectivities. Its 22 activation energies are 30 kJ/mol (51%) too low on average. No molecule tested an oxidation, fluoride's attack on Si, or any bond of Si or Ge but Si–O, and nothing tested HfO₂, ZrO₂, a low-k film or any III–V compound but AlN. Water's own path also runs in such a bath, so a barrier above water's doesn't mean that this etchant slows the step. In our own tests, three new searches in place of the one, with an earlier and less thorough way of following them up, moved 102 barriers by 4 kJ/mol (6%) on average, 13 of them by over 10, and by at most 26. Converging and vibrating the structures again in a triple-zeta basis on every atom moved 21 smaller cases' barriers by 1.2 kJ/mol (1.4%) on average, and by at most 4. The forces leave out the grid's response. Adding it, on a finer grid, moved 34 structures' free energies by 0.3 kJ/mol on average (0.4% of a typical barrier), and by at most 3.", "separate_reactants": {"about": "The zero of every level is the cluster alone at 1 mol/L, and the etchant together with its waters at 1 mol/L, each in the continuum.", "cluster": {"centre": "Si2", "centre's_charge": 1.63, "centre's_neighbours": [{"atoms": "Si2–As5", "group": "AsH₂, which leaves", "length_ang": 2.366, "bond_order": 0.91, "charge": -0.13}, {"atoms": "Si2–O1", "group": "OH", "length_ang": 1.647, "bond_order": 0.74, "charge": -0.92, "hydrogen_bonds_accepted": 0, "angle_from_the_leaving_atom": 111}, {"atoms": "Si2–O3", "group": "OH", "length_ang": 1.651, "bond_order": 0.73, "charge": -0.92, "hydrogen_bonds_accepted": 0, "angle_from_the_leaving_atom": 109}, {"atoms": "Si2–O4", "group": "OH", "length_ang": 1.643, "bond_order": 0.74, "charge": -0.91, "hydrogen_bonds_accepted": 0, "angle_from_the_leaving_atom": 117}], "highest_filled_eV": -9.223, "lowest_empty_eV": 0.701}, "etchant_with_its_waters": {"molecules": "OH⁻ + 3 H₂O", "highest_filled_eV": -9.85}}, "mechanism": "associative: the centre takes a new group, and the bond breaks afterwards", "lowest_path_found": [{"point": "the reactants' complex", "molecules": "AsSiH₄O₃⁻ + 4 H₂O", "free_energy_at_25_C_kJ_per_mol": {"ωB97M-V": -12.9, "PBE0-D3(BJ)": -16.0, "r²SCAN-D4": -19.3, "LC-ωPBE-D3(BJ)": -9.5, "ωB97M-V in C-PCM": -22.8}, "energy_without_thermal_terms_by_ωB97M-V_kJ_per_mol": -87.6, "centre": "Si2", "centre's_charge": 1.61, "centre's_neighbours": [{"atoms": "Si2–As5", "group": "AsH₂, which leaves", "length_ang": 2.393, "bond_order": 0.81, "charge": -0.23}, {"atoms": "Si2–O1", "group": "OH", "length_ang": 1.659, "bond_order": 0.72, "charge": -0.95, "hydrogen_bonds_accepted": 0, "angle_from_the_leaving_atom": 107}, {"atoms": "Si2–O3", "group": "OH", "length_ang": 1.659, "bond_order": 0.72, "charge": -0.95, "hydrogen_bonds_accepted": 0, "angle_from_the_leaving_atom": 111}, {"atoms": "Si2–O4", "group": "O", "length_ang": 1.595, "bond_order": 0.93, "charge": -1.09, "hydrogen_bonds_accepted": 2, "angle_from_the_leaving_atom": 108}]}, {"point": "saddle 1", "what": "Between the two ends of its descents, Si2–O8 forms and H12 moves from O8 to O4.", "unstable_mode_per_cm": "186i", "that_mode_mostly_changes": ["Si2–O8"], "free_energy_at_25_C_kJ_per_mol": {"ωB97M-V": 42.0, "PBE0-D3(BJ)": 45.9, "r²SCAN-D4": 39.0, "LC-ωPBE-D3(BJ)": 47.9, "ωB97M-V in C-PCM": 34.5}, "energy_without_thermal_terms_by_ωB97M-V_kJ_per_mol": -38.1, "centre": "Si2", "centre's_charge": 1.59, "centre's_neighbours": [{"atoms": "Si2–As5", "group": "AsH₂, which leaves", "length_ang": 2.377, "bond_order": 0.88, "charge": -0.15}, {"atoms": "Si2–O1", "group": "OH", "length_ang": 1.692, "bond_order": 0.66, "charge": -0.94, "hydrogen_bonds_accepted": 0, "angle_from_the_leaving_atom": 103}, {"atoms": "Si2–O3", "group": "OH", "length_ang": 1.664, "bond_order": 0.71, "charge": -0.91, "hydrogen_bonds_accepted": 1, "angle_from_the_leaving_atom": 118}, {"atoms": "Si2–O4", "group": "OH", "length_ang": 1.663, "bond_order": 0.72, "charge": -0.92, "hydrogen_bonds_accepted": 0, "angle_from_the_leaving_atom": 118}, {"atoms": "Si2–O8", "group": "OH", "length_ang": 2.365, "bond_order": 0.22, "charge": -0.91, "hydrogen_bonds_accepted": 2, "angle_from_the_leaving_atom": 81}]}, {"point": "intermediate 1", "what": "an adduct", "molecules": "AsSiH₆O₄⁻ + 3 H₂O", "free_energy_at_25_C_kJ_per_mol": {"ωB97M-V": 2.5, "PBE0-D3(BJ)": 9.4, "r²SCAN-D4": 4.5, "LC-ωPBE-D3(BJ)": 11.7, "ωB97M-V in C-PCM": -8.9}, "energy_without_thermal_terms_by_ωB97M-V_kJ_per_mol": -80.1, "centre": "Si2", "centre's_charge": 1.68, "centre's_neighbours": [{"atoms": "Si2–As5", "group": "AsH₂, which leaves", "length_ang": 2.592, "bond_order": 0.62, "charge": -0.37}, {"atoms": "Si2–O1", "group": "OH", "length_ang": 1.751, "bond_order": 0.57, "charge": -0.9, "hydrogen_bonds_accepted": 1, "angle_from_the_leaving_atom": 179}, {"atoms": "Si2–O3", "group": "OH", "length_ang": 1.702, "bond_order": 0.66, "charge": -0.89, "hydrogen_bonds_accepted": 1, "angle_from_the_leaving_atom": 90}, {"atoms": "Si2–O4", "group": "OH", "length_ang": 1.691, "bond_order": 0.69, "charge": -0.92, "hydrogen_bonds_accepted": 0, "angle_from_the_leaving_atom": 85}, {"atoms": "Si2–O6", "group": "OH", "length_ang": 1.697, "bond_order": 0.66, "charge": -0.89, "hydrogen_bonds_accepted": 1, "angle_from_the_leaving_atom": 92}]}, {"point": "saddle 2", "what": "Between the two ends of its descents, Si2–As5 breaks.", "unstable_mode_per_cm": "80i", "that_mode_mostly_changes": ["Si2–As5"], "free_energy_at_25_C_kJ_per_mol": {"ωB97M-V": -3.3, "PBE0-D3(BJ)": 4.3, "r²SCAN-D4": 1.5, "LC-ωPBE-D3(BJ)": 8.1, "ωB97M-V in C-PCM": -13.9}, "energy_without_thermal_terms_by_ωB97M-V_kJ_per_mol": -74.3, "note": "By ωB97M-V, with the thermal terms, it lies under a neighbouring minimum, and so is no barrier from that side.", "centre": "Si2", "centre's_charge": 1.76, "centre's_neighbours": [{"atoms": "Si2–As5", "group": "AsH₂, which leaves", "length_ang": 2.859, "bond_order": 0.44, "charge": -0.5}, {"atoms": "Si2–O1", "group": "OH", "length_ang": 1.665, "bond_order": 0.72, "charge": -0.91, "hydrogen_bonds_accepted": 0, "angle_from_the_leaving_atom": 87}, {"atoms": "Si2–O3", "group": "OH", "length_ang": 1.678, "bond_order": 0.69, "charge": -0.88, "hydrogen_bonds_accepted": 1, "angle_from_the_leaving_atom": 85}, {"atoms": "Si2–O4", "group": "OH", "length_ang": 1.678, "bond_order": 0.69, "charge": -0.89, "hydrogen_bonds_accepted": 1, "angle_from_the_leaving_atom": 87}, {"atoms": "Si2–O6", "group": "OH", "length_ang": 1.708, "bond_order": 0.61, "charge": -0.9, "hydrogen_bonds_accepted": 1, "angle_from_the_leaving_atom": 178}]}, {"point": "intermediate 2", "what": "an intermediate with the bond broken and a new group on the centre", "molecules": "SiH₄O₄ + AsH₂⁻ + 3 H₂O", "free_energy_at_25_C_kJ_per_mol": {"ωB97M-V": -44.8, "PBE0-D3(BJ)": -40.9, "r²SCAN-D4": -45.2, "LC-ωPBE-D3(BJ)": -32.5, "ωB97M-V in C-PCM": -64.4}, "energy_without_thermal_terms_by_ωB97M-V_kJ_per_mol": -115.7, "centre": "Si2", "centre's_charge": 1.93, "centre's_neighbours": [{"atoms": "Si2–As5", "group": "AsH₂, which leaves", "length_ang": 3.975, "bond_order": 0, "charge": -0.65}, {"atoms": "Si2–O1", "group": "OH", "length_ang": 1.631, "bond_order": 0.76, "charge": -0.95, "hydrogen_bonds_accepted": 0, "angle_from_the_leaving_atom": 86}, {"atoms": "Si2–O3", "group": "OH", "length_ang": 1.647, "bond_order": 0.72, "charge": -0.93, "hydrogen_bonds_accepted": 0, "angle_from_the_leaving_atom": 161}, {"atoms": "Si2–O4", "group": "OH", "length_ang": 1.636, "bond_order": 0.75, "charge": -0.95, "hydrogen_bonds_accepted": 0, "angle_from_the_leaving_atom": 54}, {"atoms": "Si2–O7", "group": "OH", "length_ang": 1.635, "bond_order": 0.76, "charge": -0.95, "hydrogen_bonds_accepted": 0, "angle_from_the_leaving_atom": 77}]}, {"point": "saddle 3", "what": "Between the two ends of its descents, H11 moves from O3 to As5.", "unstable_mode_per_cm": "1216i", "that_mode_mostly_changes": ["O3–H11", "As5–H11"], "free_energy_at_25_C_kJ_per_mol": {"ωB97M-V": -26.4, "PBE0-D3(BJ)": -26.6, "r²SCAN-D4": -39.8, "LC-ωPBE-D3(BJ)": -16.0, "ωB97M-V in C-PCM": -41.5}, "energy_without_thermal_terms_by_ωB97M-V_kJ_per_mol": -89.5, "centre": "Si2", "centre's_charge": 1.91, "centre's_neighbours": [{"atoms": "Si2–As5", "group": "AsH₂, which leaves", "length_ang": 3.994, "bond_order": 0, "charge": -0.41}, {"atoms": "Si2–O1", "group": "OH", "length_ang": 1.67, "bond_order": 0.67, "charge": -0.9, "hydrogen_bonds_accepted": 1, "angle_from_the_leaving_atom": 70}, {"atoms": "Si2–O3", "group": "OH", "length_ang": 1.611, "bond_order": 0.84, "charge": -1.0, "hydrogen_bonds_accepted": 1, "angle_from_the_leaving_atom": 45}, {"atoms": "Si2–O4", "group": "OH", "length_ang": 1.633, "bond_order": 0.77, "charge": -0.94, "hydrogen_bonds_accepted": 0, "angle_from_the_leaving_atom": 149}, {"atoms": "Si2–O6", "group": "OH", "length_ang": 1.651, "bond_order": 0.72, "charge": -0.92, "hydrogen_bonds_accepted": 0, "angle_from_the_leaving_atom": 108}], "other_changing_bonds": [{"atoms": "O3–H11", "length_ang": 1.255, "bond_order": 0.38}, {"atoms": "As5–H11", "length_ang": 1.819, "bond_order": 0.54}]}, {"point": "the products' complex", "molecules": "SiH₃O₄⁻ + AsH₃ + 3 H₂O", "free_energy_at_25_C_kJ_per_mol": {"ωB97M-V": -87.9, "PBE0-D3(BJ)": -74.8, "r²SCAN-D4": -85.2, "LC-ωPBE-D3(BJ)": -78.6, "ωB97M-V in C-PCM": -82.7}, "energy_without_thermal_terms_by_ωB97M-V_kJ_per_mol": -150.6, "centre": "Si2", "centre's_charge": 1.87, "centre's_neighbours": [{"atoms": "Si2–As5", "group": "AsH₃, which leaves", "length_ang": 4.194, "bond_order": 0, "charge": 0.11}, {"atoms": "Si2–O1", "group": "OH", "length_ang": 1.652, "bond_order": 0.72, "charge": -0.96, "hydrogen_bonds_accepted": 0}, {"atoms": "Si2–O3", "group": "OH", "length_ang": 1.669, "bond_order": 0.69, "charge": -0.94, "hydrogen_bonds_accepted": 0}, {"atoms": "Si2–O4", "group": "OH", "length_ang": 1.662, "bond_order": 0.69, "charge": -0.94, "hydrogen_bonds_accepted": 0}, {"atoms": "Si2–O7", "group": "O", "length_ang": 1.588, "bond_order": 0.96, "charge": -1.1, "hydrogen_bonds_accepted": 2}]}], "barrier": {"at_25_C_kJ_per_mol": {"ωB97M-V": 54.9, "PBE0-D3(BJ)": 61.8, "r²SCAN-D4": 58.3, "LC-ωPBE-D3(BJ)": 57.4, "ωB97M-V in C-PCM": 57.3}, "range_over_the_methods_kJ_per_mol": 6.9, "that_range_as_percent_of_ωB97M-V's_barrier": 13, "by_ωB97M-V_it_runs": "from the reactants' complex to saddle 1", "its_parts_by_ωB97M-V_kJ_per_mol": {"energy_in_a_vacuum": 53.6, "the_continuum": -4.0, "zero_point_energy": -0.7, "thermal_enthalpy": -3.2, "minus_T_times_entropy": 9.2}, "the_same_rise_by_the_structures'_B3LYP-D4_kJ_per_mol": 70.0}, "rates": [{"celsius": 25, "barrier_by_ωB97M-V_kJ_per_mol": 54.9, "log10_of_the_rate_per_second_with_1_mol_per_L_of_etchant": {"ωB97M-V": 3.2, "PBE0-D3(BJ)": 2.0, "r²SCAN-D4": 2.6, "LC-ωPBE-D3(BJ)": 2.7, "ωB97M-V in C-PCM": 2.8}, "log10_of_the_dilute_rate_constant_from_the_separate_reactants_by_ωB97M-V_L_per_mol_s": 5.4}, {"celsius": 80, "barrier_by_ωB97M-V_kJ_per_mol": 56.4, "log10_of_the_rate_per_second_with_1_mol_per_L_of_etchant": {"ωB97M-V": 4.5, "PBE0-D3(BJ)": 3.5, "r²SCAN-D4": 4.0, "LC-ωPBE-D3(BJ)": 4.0, "ωB97M-V in C-PCM": 4.2}}], "net_reaction": {"about": "That bond's reaction with the neutral reagent, between separate molecules in the continuum with no explicit water, each at 1 mol/L but for water, which is pure. Against eight measured equilibria, ωB97M-V's net reactions are 28 kJ/mol (109%) too favourable for the four in which HF replaces a borate's OH, and 6 (47%) off on average for the rest.", "smiles": "O + O[Si](O)(O)[AsH2] >> O[Si](O)(O)O + [AsH3]", "free_energy_at_25_C_kJ_per_mol": {"ωB97M-V": -92.3, "PBE0-D3(BJ)": -78.5, "r²SCAN-D4": -89.9, "LC-ωPBE-D3(BJ)": -84.3, "CCSD(T)": -90.2, "ωB97M-V in C-PCM": -97.0}, "energy_without_thermal_terms_by_ωB97M-V_kJ_per_mol": -77.8}, "starts_in_the_search": 8643, "series": ["Si(OH)₃ bound to a dopant, in which what changes is the group that leaves", "Si(OH)₃–AsH₂ with each etchant"], "structures_ang": {"the separate cluster": ["O 0.203 -0.043 -1.930", "Si 0.208 0.272 -0.313", "O -0.180 1.840 0.026", "O 1.807 0.113 0.031", "As -1.295 -1.162 0.819", "H -0.650 -0.115 -2.384", "H -1.116 2.091 0.067", "H 2.094 0.246 0.947", "H -0.417 -2.383 0.568", "H -0.653 -0.860 2.169"], "the reactants' complex": ["O 2.294 -0.457 -0.505", "Si 0.834 -0.352 0.275", "O 1.003 -1.508 1.453", "O -0.441 -0.555 -0.663", "As 0.700 1.845 1.216", "O -2.699 -0.919 0.600", "O 2.251 1.131 -2.761", "O -0.452 0.804 -2.891", "O -1.378 -1.789 2.823", "H 2.369 0.113 -1.310", "H 0.196 -1.646 2.007", "H -1.847 -0.744 0.079", "H 1.698 1.598 2.344", "H -0.505 1.506 2.091", "H -3.113 -0.050 0.709", "H 1.269 1.080 -2.899", "H 2.427 2.059 -2.544", "H -0.715 0.200 -3.601", "H -0.492 0.254 -2.039", "H -1.443 -1.122 3.523", "H -1.955 -1.449 2.090"], "saddle 1": ["O 2.771 -0.018 1.209", "Si 1.236 -0.374 0.590", "O 0.470 1.079 0.856", "O 1.795 -0.665 -0.949", "As 0.560 -2.241 1.897", "O -1.160 0.499 -2.706", "O 0.284 2.609 -1.568", "O -0.780 -0.898 -0.531", "O -2.281 0.669 0.821", "H 2.786 0.213 2.148", "H -0.514 1.048 0.913", "H 1.038 -0.892 -1.513", "H 1.340 -1.837 3.146", "H -0.730 -1.602 2.389", "H -0.682 0.069 -3.431", "H -0.219 1.914 -2.052", "H 0.452 2.192 -0.699", "H -1.027 -0.106 -1.903", "H -0.985 -1.844 -0.559", "H -2.535 0.253 1.658", "H -1.818 -0.066 0.284"], "intermediate 1": ["O -0.186 -0.753 -1.338", "Si -0.787 -0.913 0.298", "O -1.886 0.359 0.036", "O -1.305 -2.509 0.093", "As -1.686 -1.179 2.715", "O 0.781 -0.587 0.859", "O -0.589 2.798 -0.547", "O 1.992 1.747 -0.053", "O 1.986 0.356 -2.477", "H -0.889 -0.670 -1.997", "H -2.493 0.528 0.772", "H -1.084 -2.865 -0.783", "H -0.596 -2.135 3.200", "H -0.995 0.035 3.343", "H 0.844 -0.651 1.824", "H 0.343 2.531 -0.383", "H -1.092 1.972 -0.378", "H 2.170 1.405 -0.957", "H 1.596 0.956 0.382", "H 2.670 -0.325 -2.549", "H 1.207 -0.101 -2.059"], "saddle 2": ["O 0.483 -1.037 -1.226", "Si -0.498 -0.009 -0.357", "O -1.286 1.275 -1.096", "O -1.000 -0.435 1.187", "As -2.699 -1.561 -1.316", "O 0.839 0.926 0.151", "O 0.055 3.487 -2.086", "O 3.008 -0.330 1.201", "O 1.028 -1.529 2.834", "H 0.006 -1.787 -1.610", "H -2.123 1.041 -1.524", "H -1.780 -1.012 1.178", "H -1.923 -2.854 -1.585", "H -3.199 -2.076 0.039", "H 0.618 1.698 0.689", "H 0.986 3.335 -1.866", "H -0.410 2.694 -1.732", "H 3.544 0.340 1.651", "H 2.259 0.174 0.790", "H 0.279 -1.169 2.314", "H 1.813 -1.172 2.364"], "intermediate 2": ["O -1.278 1.022 -1.036", "Si -0.857 1.893 0.277", "O -1.181 3.447 -0.161", "O -1.769 1.583 1.599", "As -0.971 -1.550 2.262", "O 2.348 0.846 -1.315", "O 0.711 1.652 0.676", "O 0.410 -3.103 -0.352", "O 0.361 -0.933 -1.952", "H -0.702 0.278 -1.349", "H -1.117 4.130 0.523", "H 1.715 0.173 -1.664", "H -1.862 -2.444 3.130", "H 0.124 -1.484 3.331", "H 0.015 -2.746 0.497", "H 1.355 1.434 -0.048", "H 1.312 -3.367 -0.109", "H 0.186 -1.227 -2.859", "H 0.397 -1.759 -1.396", "H -1.644 0.661 1.974", "H 2.447 1.495 -2.028"], "saddle 3": ["O -0.064 0.746 1.458", "Si -0.699 1.317 0.022", "O -1.342 0.083 -0.788", "O 0.505 2.106 -0.749", "As -2.432 -2.134 1.042", "O -1.771 2.533 0.337", "O 2.470 0.355 -1.427", "O 0.429 -1.336 -2.273", "O 2.585 -0.154 1.311", "H -0.527 -0.030 1.822", "H -1.799 -0.828 -0.055", "H -2.637 2.279 0.687", "H -1.299 -2.032 2.070", "H -3.335 -1.204 1.857", "H -0.267 -0.825 -1.778", "H 2.631 0.070 -0.498", "H 1.271 1.546 -1.042", "H 1.850 -0.320 -1.792", "H 0.200 -1.233 -3.208", "H 1.657 0.151 1.437", "H 2.575 -1.089 1.565"], "the products' complex": ["O -2.232 -0.778 -0.751", "Si -1.797 -0.126 0.702", "O -1.734 1.537 0.569", "O -3.176 -0.392 1.592", "As 1.370 2.055 -0.973", "O 1.200 0.860 2.624", "O -0.459 -0.725 1.312", "O -0.142 -1.490 -2.390", "O 1.444 -1.649 -0.200", "H -1.502 -1.040 -1.363", "H 0.551 0.273 2.129", "H 1.953 3.257 -1.706", "H 1.758 1.070 -2.066", "H 2.637 1.809 -0.163", "H 1.630 1.377 1.926", "H 0.706 -1.314 0.413", "H -0.897 1.871 0.193", "H -3.177 -0.045 2.495", "H -0.283 -2.368 -2.773", "H 1.631 -2.553 0.092", "H 0.518 -1.627 -1.660"]}, "run_times": ["search by a learned potential (OrbMol-v2) plus a model of solvation, 2 runs (11 to 21 atoms): 298 to 1,614 s each on 16 vCPUs (AMD EPYC).", "convergence of saddles, with the descents to their ends, by B3LYP-D4 in C-PCM water, in PySCF, 3 runs (21 atoms): 485 to 910 s each on 8 vCPUs (AMD EPYC).", "relaxation of the lowest candidates by B3LYP-D4 in C-PCM water, in PySCF, 4 runs (21 atoms): 281 to 460 s each on 8 vCPUs (AMD EPYC, Intel Xeon).", "vibrations by B3LYP-D4 in C-PCM water, in PySCF, 7 runs (21 atoms): 362 to 600 s each on 16 vCPUs (AMD EPYC).", "search by a learned potential (OrbMol-v2) plus a model of solvation, 4 runs (3 to 10 atoms): 10 to 208 s each on 4 vCPUs (AMD EPYC).", "relaxation of the lowest candidates by B3LYP-D4 in C-PCM water, in PySCF, 5 runs (3 to 11 atoms): 17 to 143 s each on 4 vCPUs (AMD EPYC, Intel Xeon).", "vibrations by B3LYP-D4 in C-PCM water, in PySCF, 5 runs (3 to 11 atoms): 7 to 193 s each on 4 vCPUs (AMD EPYC, Intel Xeon).", "def2-TZVPD single points in PySCF, in four functionals in SMD water, and in ωB97M-V also in C-PCM and a vacuum, 12 runs (3 to 21 atoms): 18 to 610 s each on 4 vCPUs (AMD EPYC, Intel Xeon)."]}